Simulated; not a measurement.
{"formula": "Sr2MgNi4Ge3", "space_group": "P-4m2", "property": "plasma frequency and Fermi velocity", "method": {"name": "r²SCAN", "program": "The DFT code and BoltzTraP2 26.3.1", "known_error": "In our tests on 28 metals, its plasma frequencies missed the measured ones by 13% in the median and were mostly too high, most of all in the magnets Fe and FeSn, at 1.7 and 2.6 times the measured."}, "notes": ["BoltzTraP2 interpolated the bands from 288 irreducible k-points. The sums over the Fermi surface are at 300 K, without spin–orbit coupling. The plasma frequency is Drude's, unscreened. All electrons are taken to have one mean free path λ, which isn't calculated. Correlations that make electrons heavier are left out."], "values": {"plasma_frequency_eV": 4.01, "rms_fermi_velocity_1e5_m_per_s": 4.09, "resistivity_times_mean_free_path_1e-16_ohm_m2": 13.3, "lowest_plasma_frequency_eV": 3.21, "highest_plasma_frequency_eV": 4.35, "resistivity_times_mean_free_path_along_best_axis_1e-16_ohm_m2": 11.0, "resistivity_times_mean_free_path_along_worst_axis_1e-16_ohm_m2": 22.6}, "structure": {"cell": {"a": 4.201, "c": 10.024}, "sites": [["Sr", "2g", 0, 0.5, 0.2583], ["Mg", "1a", 0, 0, 0], ["Ni", "1c", 0.5, 0.5, 0.5], ["Ni", "1d", 0, 0, 0.5], ["Ni", "2g", 0, 0.5, 0.8605], ["Ge", "1b", 0.5, 0.5, 0], ["Ge", "2g", 0, 0.5, 0.6162]], "relaxed_in": "r²SCAN", "starting_structure": "a calculated one from the Alexandria database"}, "ground_state": {"method": "r²SCAN", "program": "dft", "energy_above_hull_meV_per_atom": 86, "magnetic_order": "none"}, "notes_on_the_results": {"notes": ["The plasma frequency is 4.35 eV in the ab plane and 3.21 along c, with a root mean square of 4.01. On their own k-mesh, these sums have 0.65 states per eV and atom at the Fermi level.", "The resistivity times λ is 11.0 × 10⁻¹⁶ Ω m² in the ab plane and 22.6 along c, with a harmonic mean of 13.3."]}, "run_times": {"this_property": ["r²SCAN single point with band energies (10 atoms, 256 k-points, bands at 50 k-points): 30 s on 4 vCPUs (AMD EPYC).", "r²SCAN single point with band energies, 4 runs (10 atoms, 256 k-points): from 13 s (bands at 126 k-points) to 31 s (bands at 320 k-points) on 16 vCPUs (AMD EPYC), summing to 93 s.", "BoltzTraP2, band interpolation and Boltzmann transport, 3 runs (10 atoms, 9 bands): from 4 s (126 irreducible k-points) to 5 s (288 irreducible k-points) on 4 vCPUs (Intel Xeon), summing to 14 s.", "Together these used 28 vCPU-minutes."]}}